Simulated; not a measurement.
{"formula": "Zr2Co2Ir2ZnIn", "space_group": "P-4m2", "property": "Bader charges", "method": {"name": "r²SCAN, with Bader's analysis of the density", "program": "our DFT code", "known_error": "In our tests on over 100 crystals, our DFT code's and VASP's mean charges of an element differed by 0.01 e in the median, and by about 0.3 e at most, in perchlorates, where our DFT code's match a calculation with all the electrons."}, "notes": ["A Bader charge is not an oxidation state: in a salt it's usually smaller, and in an alloy it also counts how the atoms share the space.", "Our own script averages the atoms' charges, and gives any maximum of the density on a bond between two like atoms of a non-metal or metalloid to those atoms.", "Electrons between the atoms, as in an electride, count as an atom's unless the density has a maximum there.", "The values leave out spin–orbit coupling.", "The remaining notes are on the crystal's structure and ground state.", "r²SCAN puts the magnetic metals Cr, Fe and Co too low in energy beside many of their compounds, so one that has been made can seem unstable, most of all where that element is among its competing phases.", "r²SCAN can give a metal moments that are too large, or that the real one lacks, and can choose the wrong order."], "structure": {"cell": {"a": 4.477, "c": 6.299}, "sites": [["Zr", "1a", 0, 0, 0], ["Zr", "1c", 0.5, 0.5, 0.5], ["Co", "2g", 0, 0.5, 0.2403], ["Ir", "2g", 0, 0.5, 0.7573], ["Zn", "1b", 0.5, 0.5, 0], ["In", "1d", 0, 0, 0.5]], "relaxed_in": "r²SCAN", "starting_structure": "a calculated one from the Open Quantum Materials Database"}, "values": {"mean_charges_e": {"Zr": 1.65, "Co": -0.28, "Ir": -1.69, "Zn": 0.26, "In": 0.37}, "mean_basin_volumes_Å3": {"Zr": 12.5, "Co": 14.1, "Ir": 22.5, "Zn": 12.3, "In": 15.7}}, "ground_state": {"method": "r²SCAN", "program": "our DFT code", "energy_above_hull_meV_per_atom": 65, "magnetic_order": "antiferromagnetic"}, "run_times": {"this_property": ["Our DFT code, r²SCAN single point with Bader charges (8 atoms, 800 k-points, spin-polarised): 68 s on 16 vCPUs (AMD EPYC)."]}}